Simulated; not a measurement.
{"formula": "Ni6CuSb", "space_group": "P-6m2", "property": "Mössbauer parameters", "of": {"nucleus": "121Sb"}, "method": {"name": "r²SCAN", "program": "dft", "known_error": "In our tests its isomer shifts missed 16 measured ones by 0.5 mm/s on average, and its quadrupole couplings missed 83 measured ones of various elements, three of them Sb's, by 10% in the median."}, "notes": ["The parameters are for atoms at rest. Velocities are for the γ ray of 37.13 keV. The coupling is eQVzz, for the ground level's tabulated quadrupole moment Q of −543 mb (Stone, IAEA, INDC(NDS)-0833, 2021).", "The hyperfine field rests on the calculated magnetic order, leaves out its orbital and dipolar parts, and isn't given as a value. At Sb in Pd₂MnSb it was 15% too large (Phys. Rev. C 13, OSTI 7362589).", "The isomer shift is against InSb, from the density at the nucleus by a straight line that is fitted to the measured shifts of 16 sites. In our tests that line put InSb itself at +0.47 mm/s, and not at zero. How well it ranks similar crystals hasn't been tested.", "Spin–orbit coupling is left out, which can move the gradients at and beside Sb. In our tests it moved some heavy elements' by next to nothing, and Bi's in Bi₂Se₃ by over half.", "The gradients are those of the magnetic state, whose order, uneven filling of the orbitals or slight distortion can give a site a gradient or an asymmetry that the structure's symmetry forbids.", "Where the asymmetry is near 1, the signs and Vzz's axis say little."], "caution": "The crystal's structure or ground state is in some doubt; see the notes after the results.", "values": {"sites": {"Sb": {"isomer_shift_mm_per_s": 3.2, "quadrupole_coupling_mm_per_s": 0.78, "Vzz_1e21_V_per_m2": -1.77, "asymmetry": 0.91, "Vzz_axis": "along c", "contact_hyperfine_field_T": null}}}, "structure": {"cell": {"a": 5.125, "c": 4.107}, "sites": [["Ni", "3j", 0.5082, 0.4918, 0], ["Ni", "3k", 0.8332, 0.1668, 0.5], ["Cu", "1a", 0, 0, 0], ["Sb", "1d", "1/3", "2/3", 0.5]], "relaxed_in": "r²SCAN", "starting_structure": "a calculated one from the Alexandria database"}, "ground_state": {"method": "r²SCAN", "program": "dft", "energy_above_hull_meV_per_atom": 64, "magnetic_order": "antiferromagnetic", "kind_of_order_is_decided_in_this_method": false}, "notes_on_the_results": {"notes": ["At Sb the calculation gives a contact hyperfine field of size 4.8 T.", "By Löwdin's projections, Sb's valence shell holds 1.59 s and 3.66 p electrons, of which the p orbital along the axis of Vzz holds 1.25 electrons, and the two across it 1.21 each on average. These counts move charge from anions to cations, so they compare only between sites with like neighbours, and to about 0.03 electron. In our tests an imbalance of under 0.2 electron followed the gradient poorly. In a few test crystals an s electron was worth about −19 mm/s of shift, and a p electron +1.", "The remaining notes are on the crystal's structure and ground state.", "The magnetic order is undecided, since the lowest states are too close to rank with confidence. DFT often gives a metal weak moments that the real one lacks, so this one's may not be real.", "In its magnetic order, a distortion strains the crystal by up to 0.3% and shifts atoms by up to 0.01 Å, which is averaged out in the structure that is given."]}, "run_times": {"this_property": ["r²SCAN single point with electric field gradients, 2 runs (16 atoms, spin-polarised): 80 s (448 k-points) and 2.8 min (990 k-points) on 16 vCPUs (AMD EPYC).", "r²SCAN single point (16 atoms, 600 k-points, spin-polarised): 2.4 min on 16 vCPUs (AMD EPYC).", "Together these used 1.7 vCPU-hours."]}}